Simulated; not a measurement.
{"formula": "Rb3Dy2TmO6", "space_group": "C2/m", "property": "orbital make-up of the electronic states", "method": {"name": "r²SCAN, with Löwdin's projections of the states", "program": "our DFT code", "known_error": "In our tests on 61 crystals, our DFT code and VASP agreed within 0.05 eV on a centre and 1 point on a share nine times in ten, but another choice of orbitals often changes a share by 10 to 60% of itself, and typically moves a centre by 0.1 eV, or by 0.3 for an early metal's d and 0.7 for a metal's p."}, "notes": ["Our DFT code projects the states on free atoms' orbitals, made orthogonal by Löwdin's method, and our own script averages over energy, so counts and shares are approximate.", "A shell's centre is the mean energy of the middle 80% of its filled states, over all its element's atoms, and its marks are the means around their 10% and 90% points. Its count includes its share of the bonds, so a formally empty shell has one too.", "What a shell has below the lowest energy that is counted, as in the 2s bands of N, O and F, is left out, so its count can be short.", "Energies are from the valence-band top, and states are counted down to −12 eV, or −17 for Rb 4p. A shell may have gaps between its marks, so its centre is a mean and needn't be a level. Weight in a distant band can pull a mark far out, and the centre too.", "The shares of the highest filled and the lowest empty state are means over any states that are degenerate with them. Those within 0.3 eV can differ, since a flatter band nearby can outweigh that state.", "The d shells of Dy and Tm are wide enough to take in part of the neighbours' states, so their weight in the filled states can be too high.", "These states are calculated without spin–orbit coupling, which would split Rb 4p.", "The remaining notes are on the crystal's structure and ground state.", "Dy and Tm are calculated as trivalent, with their 4f electrons held in the core, so those moments and levels are left out. Their PAW files are pslibrary's, regenerated with an added f projector that was set by agreement with VASP.", "Tm's empty 4f level may really lie below the conduction band, and narrow the gap.", "The gap in r²SCAN is usually too narrow, unless a real 4f level lies inside it."], "caution": "Some of these results are doubtful; see the notes after them.", "structure": {"cell": {"a": 5.986, "b": 10.368, "c": 6.8, "beta": 107.06}, "sites": [["Rb", "2a", 0, 0, 0], ["Rb", "4g", 0, 0.3336, 0], ["Dy", "4h", 0, 0.1667, 0.5], ["Tm", "2d", 0, 0.5, 0.5], ["O", "4i", 0.2294, 0, 0.6749], ["O", "8j", 0.2227, 0.3356, 0.6748]], "relaxed_in": "r²SCAN", "starting_structure": "a calculated one from the Alexandria database"}, "values": {"filled_shells": {"Rb 4p": {"electrons_per_atom": 5.9, "centre_eV": -10.01, "lower_mark_eV": -10.8, "upper_mark_eV": -9.6}, "Dy 5d": {"electrons_per_atom": 1.3, "centre_eV": -1.64, "lower_mark_eV": -2.6, "upper_mark_eV": -0.8}, "Tm 5d": {"electrons_per_atom": 1.3, "centre_eV": -1.62, "lower_mark_eV": -2.5, "upper_mark_eV": -0.8}, "O 2p": {"electrons_per_atom": 5.1, "centre_eV": -1.08, "lower_mark_eV": -2.1, "upper_mark_eV": -0.2}}, "shares_within_0.3_eV_of_the_valence_band_top_percent": {"O 2p": 95, "Dy 5d": 1, "the rest": 4}, "shares_within_0.3_eV_of_the_conduction_band_bottom_percent": {"Dy 5d": 34, "Tm 5d": 12, "O 2p": 5, "the rest": 49}, "shares_of_the_highest_filled_state_percent": {"O 2p": 98, "the rest": 2}, "shares_of_the_lowest_empty_state_percent": {"Dy 5d": 34, "Tm 5d": 13, "O 2p": 4, "the rest": 48}}, "ground_state": {"method": "r²SCAN", "program": "our DFT code", "energy_above_hull_meV_per_atom": 2, "magnetic_order_without_4f_moments": "none"}, "notes_on_the_results": {"notes": ["The highest energy at which Rb 4p holds most of the states is −9.36 eV, and the next band begins 6.50 eV above that.", "The rest of the states lies in shells that aren't named, such as most elements' outer s, or in no orbital, as between the atoms. At the conduction-band bottom it is so large that the named shells are a poor description. Most metals' empty p shells aren't projected on, so their neighbours' counts and shares take in part of that weight."]}, "run_times": {"this_property": ["Our DFT code, r²SCAN single point with density of states (12 atoms, 100 k-points, 1,089-point k-mesh for the density of states): 26 s on 16 vCPUs (Intel Xeon)."]}}